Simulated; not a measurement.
{"series": "Wet etching by oxalic acid, with 3 further water molecules: In(OH)₂(H₂O) bound to a metal through O", "what_changes": "the group that leaves", "about": "These values are gathered from the members' own records, and the series may have further members that aren't given here. A pair of members is compared in the methods that have both. The methods disagree on it if two put it in opposite orders, each by more than any stated margin, and it's otherwise too close to tell if one is within that margin. Signs are counted likewise. A percentage is null where the mean size is within the margin. Agreement between methods doesn't show that they're right.", "quantities": [{"quantity": "the free-energy barrier at 25 °C, in kJ/mol, as the largest rise from the separate reactants, their complex or an intermediate", "methods_and_checks": ["Each cluster is a free molecule, whose name gives the bond that breaks after a dash, or as atoms 1 and 2 of its SMILES, and one step's rate isn't a film's etch rate. The functionals' values are def2-TZVPD single points by PySCF 2.15.1, in SMD water unless another continuum is named, on B3LYP-D4's structures, which a learned potential proposed, and with B3LYP-D4's vibrations. Any CCSD(T) is Psi4 1.11's DLPNO, with MP2's correction to the basis limit and ωB97M-V's solvation. The separate reactants are the cluster alone, and the etchant with its waters, each at 1 mol/L but for water, which is pure. Every method's barrier is along the path whose top is the lowest found by ωB97M-V, though it may start from a minimum beside that path, and every method's highest free energy is on that same path, which needn't be the lowest by the other methods. These calculations missed their check against measurements. ωB97M-V's barriers are 13 kJ/mol (17%) off on average for molecules in water, and order 49 of 53 clearly different pairs rightly, but its differences are about as far off as the measured ones are large. Against films' etch rates it's 27 kJ/mol (30%) off for Si, Ge and their compounds, and 44 (54%) too low for metals' oxides. It orders only 24 of 35 clear pairs of films rightly, and wrongly makes nitride faster than silica in dilute HF, and Ge slower than Si in H₂O₂.", "A metal starts with at most four neighbours here, fewer than it has in many solids, and so may react far more easily than its film. Its levels include its uptake of water, which is taken to be fast, so they aren't like for like with a nonmetal's. It can take up only the case's own few waters, which it shares with any second metal, so it may still have too few."], "members": [{"member": "In(OH)₂(H₂O)–OIn(OH)₂(H₂O)", "note": "Binding first. The cluster's form has OH(In) and OH(In)(In) in place of the named form's O(In)(In) and OH₂(In), since none was found that is clearly lower by ωB97M-V.", "ωB97M-V": 54.3, "PBE0-D3(BJ)": 50.5, "r²SCAN-D4": 51.3, "LC-ωPBE-D3(BJ)": 56.5, "ωB97M-V in C-PCM": 56.2}, {"member": "In(OH)₂(H₂O)–OZn(OH)(H₂O)₂", "note": "Binding first. The cluster's form has OH(In) and OH(In)(Zn) in place of the named form's O(In)(Zn) and OH₂(In), since none was found that is clearly lower by ωB97M-V. Its record lists a doubt.", "ωB97M-V": 51.4, "PBE0-D3(BJ)": 43.5, "r²SCAN-D4": 44.0, "LC-ωPBE-D3(BJ)": 47.0, "ωB97M-V in C-PCM": 53.3}], "agreement": {"margin": 4.0, "all methods": {"on_each_member's_sign": {"agree": 2, "disagree": 0}, "on_each_pair's_order": {"agree": 0, "disagree": 0, "too_close_to_tell": 1}}, "PBE0-D3(BJ) against ωB97M-V": {"on_each_member's_sign": {"agree": 2, "disagree": 0}, "on_each_pair's_order": {"agree": 0, "disagree": 0, "too_close_to_tell": 1}, "mean_difference": -5.85, "mean_absolute_difference_as_percent_of_the_mean_size": 11.1, "mean_absolute_difference_in_changes_between_members_as_percent_of_their_mean_size": null}, "r²SCAN-D4 against ωB97M-V": {"on_each_member's_sign": {"agree": 2, "disagree": 0}, "on_each_pair's_order": {"agree": 0, "disagree": 0, "too_close_to_tell": 1}, "mean_difference": -5.2, "mean_absolute_difference_as_percent_of_the_mean_size": 9.8, "mean_absolute_difference_in_changes_between_members_as_percent_of_their_mean_size": null}, "LC-ωPBE-D3(BJ) against ωB97M-V": {"on_each_member's_sign": {"agree": 2, "disagree": 0}, "on_each_pair's_order": {"agree": 0, "disagree": 0, "too_close_to_tell": 1}, "mean_difference": -1.1, "mean_absolute_difference_as_percent_of_the_mean_size": 6.2, "mean_absolute_difference_in_changes_between_members_as_percent_of_their_mean_size": null}, "ωB97M-V in C-PCM against ωB97M-V": {"on_each_member's_sign": {"agree": 2, "disagree": 0}, "on_each_pair's_order": {"agree": 0, "disagree": 0, "too_close_to_tell": 1}, "mean_difference": 1.9, "mean_absolute_difference_as_percent_of_the_mean_size": 3.6, "mean_absolute_difference_in_changes_between_members_as_percent_of_their_mean_size": null}}}, {"quantity": "the path's highest free energy above the separate reactants at 25 °C, in kJ/mol", "methods_and_checks": ["Each cluster is a free molecule, whose name gives the bond that breaks after a dash, or as atoms 1 and 2 of its SMILES, and one step's rate isn't a film's etch rate. The functionals' values are def2-TZVPD single points by PySCF 2.15.1, in SMD water unless another continuum is named, on B3LYP-D4's structures, which a learned potential proposed, and with B3LYP-D4's vibrations. Any CCSD(T) is Psi4 1.11's DLPNO, with MP2's correction to the basis limit and ωB97M-V's solvation. The separate reactants are the cluster alone, and the etchant with its waters, each at 1 mol/L but for water, which is pure. Every method's barrier is along the path whose top is the lowest found by ωB97M-V, though it may start from a minimum beside that path, and every method's highest free energy is on that same path, which needn't be the lowest by the other methods. These calculations missed their check against measurements. ωB97M-V's barriers are 13 kJ/mol (17%) off on average for molecules in water, and order 49 of 53 clearly different pairs rightly, but its differences are about as far off as the measured ones are large. Against films' etch rates it's 27 kJ/mol (30%) off for Si, Ge and their compounds, and 44 (54%) too low for metals' oxides. It orders only 24 of 35 clear pairs of films rightly, and wrongly makes nitride faster than silica in dilute HF, and Ge slower than Si in H₂O₂.", "A metal starts with at most four neighbours here, fewer than it has in many solids, and so may react far more easily than its film. Its levels include its uptake of water, which is taken to be fast, so they aren't like for like with a nonmetal's. It can take up only the case's own few waters, which it shares with any second metal, so it may still have too few."], "members": [{"member": "In(OH)₂(H₂O)–OIn(OH)₂(H₂O)", "ωB97M-V": -90.4, "PBE0-D3(BJ)": -73.7, "r²SCAN-D4": -98.4, "LC-ωPBE-D3(BJ)": -81.9, "ωB97M-V in C-PCM": -85.7}, {"member": "In(OH)₂(H₂O)–OZn(OH)(H₂O)₂", "ωB97M-V": -73.0, "PBE0-D3(BJ)": -54.1, "r²SCAN-D4": -76.4, "LC-ωPBE-D3(BJ)": -57.2}]}, {"quantity": "the free energy of the whole reaction with the neutral reagent, between separate molecules with no explicit water at 25 °C, in kJ/mol", "methods_and_checks": ["Each cluster is a free molecule, whose name gives the bond that breaks after a dash, or as atoms 1 and 2 of its SMILES, and one step's rate isn't a film's etch rate. The functionals' values are def2-TZVPD single points by PySCF 2.15.1, in SMD water unless another continuum is named, on B3LYP-D4's structures, which a learned potential proposed, and with B3LYP-D4's vibrations. Any CCSD(T) is Psi4 1.11's DLPNO, with MP2's correction to the basis limit and ωB97M-V's solvation. The separate reactants are the cluster alone, and the etchant with its waters, each at 1 mol/L but for water, which is pure.", "Against eight measured equilibria, ωB97M-V's net reactions are 28 kJ/mol (109%) too favourable for the four in which HF replaces a borate's OH, and 6 (47%) off on average for the rest."], "members": [{"member": "In(OH)₂(H₂O)–OIn(OH)₂(H₂O)", "note": "The form of [OH][In]([OH])(<-[OH2])[O][In]([OH])([OH])<-[OH2] that is used has OH(In) and OH(In)(In) in place of the named form's O(In)(In) and OH₂(In), since none was found that is clearly lower by ωB97M-V.", "ωB97M-V": -10.2, "PBE0-D3(BJ)": -9.4, "r²SCAN-D4": -6.4, "LC-ωPBE-D3(BJ)": -9.5, "CCSD(T)": -10.6, "ωB97M-V in C-PCM": 0.1}, {"member": "In(OH)₂(H₂O)–OGa(OH)₂(H₂O)", "note": "The form of [OH][Ga]([OH])(<-[OH2])[O][In]([OH])([OH])<-[OH2] that is used has OH(Ga) and OH(Ga)(In) in place of the named form's O(Ga)(In) and OH₂(Ga), since none was found that is clearly lower by ωB97M-V.", "ωB97M-V": -7.5, "PBE0-D3(BJ)": -7.3, "r²SCAN-D4": -4.5, "LC-ωPBE-D3(BJ)": -7.3, "CCSD(T)": -9.5, "ωB97M-V in C-PCM": 2.2}, {"member": "In(OH)₂(H₂O)–OZn(OH)(H₂O)₂", "note": "The form of [OH][Zn](<-[OH2])(<-[OH2])[O][In]([OH])([OH])<-[OH2] that is used has OH(In) and OH(In)(Zn) in place of the named form's O(In)(Zn) and OH₂(In), since none was found that is clearly lower by ωB97M-V.", "ωB97M-V": 17.1, "PBE0-D3(BJ)": 20.3, "r²SCAN-D4": 21.3, "LC-ωPBE-D3(BJ)": 19.9, "CCSD(T)": 14.4, "ωB97M-V in C-PCM": 39.6}, {"member": "In(OH)₂(H₂O)–OSn(OH)₃", "ωB97M-V": -42.1, "PBE0-D3(BJ)": -43.2, "r²SCAN-D4": -41.8, "LC-ωPBE-D3(BJ)": -41.8, "CCSD(T)": -37.6, "ωB97M-V in C-PCM": -36.1}], "agreement": {"margin": 4.0, "all methods": {"on_each_member's_sign": {"agree": 2, "disagree": 0, "too_close_to_tell": 2}, "on_each_pair's_order": {"agree": 5, "disagree": 0, "too_close_to_tell": 1}}, "PBE0-D3(BJ) against ωB97M-V": {"on_each_member's_sign": {"agree": 4, "disagree": 0}, "on_each_pair's_order": {"agree": 5, "disagree": 0, "too_close_to_tell": 1}, "mean_difference": 0.775, "mean_absolute_difference_as_percent_of_the_mean_size": 6.9, "mean_absolute_difference_in_changes_between_members_as_percent_of_their_mean_size": 7.5}, "r²SCAN-D4 against ωB97M-V": {"on_each_member's_sign": {"agree": 4, "disagree": 0}, "on_each_pair's_order": {"agree": 5, "disagree": 0, "too_close_to_tell": 1}, "mean_difference": 2.83, "mean_absolute_difference_as_percent_of_the_mean_size": 14.7, "mean_absolute_difference_in_changes_between_members_as_percent_of_their_mean_size": 6.9}, "LC-ωPBE-D3(BJ) against ωB97M-V": {"on_each_member's_sign": {"agree": 4, "disagree": 0}, "on_each_pair's_order": {"agree": 5, "disagree": 0, "too_close_to_tell": 1}, "mean_difference": 1.0, "mean_absolute_difference_as_percent_of_the_mean_size": 5.2, "mean_absolute_difference_in_changes_between_members_as_percent_of_their_mean_size": 4.5}, "CCSD(T) against ωB97M-V": {"on_each_member's_sign": {"agree": 4, "disagree": 0}, "on_each_pair's_order": {"agree": 5, "disagree": 0, "too_close_to_tell": 1}, "mean_difference": -0.15, "mean_absolute_difference_as_percent_of_the_mean_size": 12.5, "mean_absolute_difference_in_changes_between_members_as_percent_of_their_mean_size": 12.9}, "ωB97M-V in C-PCM against ωB97M-V": {"on_each_member's_sign": {"agree": 2, "disagree": 0, "too_close_to_tell": 2}, "on_each_pair's_order": {"agree": 5, "disagree": 0, "too_close_to_tell": 1}, "mean_difference": 12.1, "mean_absolute_difference_as_percent_of_the_mean_size": 63.1, "mean_absolute_difference_in_changes_between_members_as_percent_of_their_mean_size": 27.8}}}]}